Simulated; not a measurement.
{"series": "Capture at the (-1/-2) level of interstitials in α-quartz SiO₂", "what_changes": "the atom that is put in", "about": "These values are gathered from the members' own records, and the series may have further members that aren't given here. A pair of members is compared in the methods that have both. The methods disagree on it if two put it in opposite orders, each by more than any stated margin, and it's otherwise too close to tell if one is within that margin. Signs are counted likewise. A percentage is null where the mean size is within the margin. Agreement between methods doesn't show that they're right.", "quantities": [{"quantity": "the level above the valence band, in eV", "methods_and_checks": ["DFT, in supercells of 120 to 224 sites, with the screened hybrid HSE06, r²SCAN with 1/ε∞ of exact exchange (DD-r²SCAN), the middle-range hybrid HISS and plain r²SCAN. Each has its own band edges and its own curves, along the line between the two charges' minima. A small v is a vacancy. HSE06's levels passed their lab check, missing 55 measured ones, mostly in Si, Ge and GaN, by 0.13 eV on average (10% of the gap), while HISS's and r²SCAN's failed it. HSE06's differences within a host missed by 0.14 eV, nearly their own mean size, its only three in oxides were about 0.4 eV too shallow, and no gate oxide or silicon nitride was checked."], "members": [{"member": "B_i", "note": "Its own record has further notes. In B_i(-1) the added B has taken a site of O, and the atom between the sites is the O that it ousted. In B_i(-2) the added B has taken a site of O, and the atom between the sites is the O that it ousted."}, {"member": "C_i", "note": "Its own record has further notes. In C_i(-2) the added C has taken a site of O, and the atom between the sites is the O that it ousted."}]}, {"quantity": "the mean of the two charges' relaxation energies, in eV", "methods_and_checks": ["DFT, in supercells of 120 to 224 sites, with the screened hybrid HSE06, r²SCAN with 1/ε∞ of exact exchange (DD-r²SCAN), the middle-range hybrid HISS and plain r²SCAN. Each has its own band edges and its own curves, along the line between the two charges' minima. A small v is a vacancy. These missed their lab check: 20 in HSE06, mostly in GaN, were too large by 0.17 eV on average (53% of their mean), as an offset and not a factor, though changes within a host were good to 28%."], "members": [{"member": "B_i", "note": "Its own record has further notes. In B_i(-1) the added B has taken a site of O, and the atom between the sites is the O that it ousted. In B_i(-2) the added B has taken a site of O, and the atom between the sites is the O that it ousted. r²SCAN's rests on an extended curve."}, {"member": "C_i", "note": "Its own record has further notes. In C_i(-2) the added C has taken a site of O, and the atom between the sites is the O that it ousted."}]}, {"quantity": "the classical barrier to capturing an electron, in eV, where the level is in the gap and the curves give one under 2.5", "methods_and_checks": ["DFT, in supercells of 120 to 224 sites, with the screened hybrid HSE06, r²SCAN with 1/ε∞ of exact exchange (DD-r²SCAN), the middle-range hybrid HISS and plain r²SCAN. Each has its own band edges and its own curves, along the line between the two charges' minima. A small v is a vacancy. These missed their lab check: half of 16 in HSE06 were 0.12 to 2.3 eV where the measured activation energy is under 0.09, so a high one doesn't show that the real capture is slow."], "members": [{"member": "B_i", "note": "Its own record has further notes. In B_i(-1) the added B has taken a site of O, and the atom between the sites is the O that it ousted. In B_i(-2) the added B has taken a site of O, and the atom between the sites is the O that it ousted.", "DD-r²SCAN": 0.0}, {"member": "C_i", "note": "Its own record has further notes. In C_i(-2) the added C has taken a site of O, and the atom between the sites is the O that it ousted.", "HISS": 0.0}]}]}